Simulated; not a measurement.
{"step": "MoCp(CO)2(NO)* → Mo(CO)2(NO)* + (Cp)*", "covered_by": "CO*, 11 in the cell, or 6.6 a nm²", "abbreviations": {"Cp": "cyclopentadienyl, C5H5"}, "face": "Mo(321)", "about": "Part of a network of reactions for the thermal atomic layer deposition of Mo on itself. The slab was cut from the crystal at rev-vdW-DF2's lattice (a = 3.149 Å), and is 8.2 Å thick, with its lowest 45% of atoms held. It has narrow (110) terraces, between close-packed steps. In rev-vdW-DF2's tests of this slab with Cl, CO and an adatom, a finer k-mesh than the energies' moved an energy of adsorption by up to 0.02 eV (0.9%), a wider cell (where the site was the same) by 0.010 eV (0.5%), and more held layers by 0.007 eV (0.4%), where the percentages are of those energies' mean size.", "method": "Plane-wave PAW DFT in our DFT code. rev-vdW-DF2 made the structures and vibrations, from starts that learned potentials proposed, and r²SCAN+rVV10, optB88-vdW and RPBE are single points on those structures. optB88-vdW is close kin to rev-vdW-DF2, so their agreement shows little. RPBE has no dispersion, so it binds large fragments too weakly, to the slab and to each other. A star marks what is adsorbed. Energies are electronic, with no zero-point energy unless they say so. PET-MAD ran with D3 dispersion. The slab is Mo99, with its lowest 45 atoms held, in a cell of 1.67 nm² by 27.5 Å, with a dipole correction. Its k-mesh is 2×2 shifted for structures and 2×2 shifted for energies, which are extrapolated from a Gaussian smearing of 0.2 eV. Each energy had a search for lower electronic states. rev-vdW-DF2's also tested for a magnet, and the other methods have spin only where it found one. In a bond or a structure the slab's atoms are marked (s) and the layer's (l), and z is from the slab's highest atom under the layer alone. Atoms count as bonded within 1.22 times the sum of their covalent radii plus 0.1 Å, and hollows of different stacking aren't told apart. Wavenumbers are with the slab held still, so by the reduced mass the stretch of a bond to one of its atoms is too low, by up to about half where that atom is much the lighter. The layer is held still too, so the stretch of a heavy atom's bond to one of its light atoms can be several times too low. The layer's copies are spectators, and whatever the equation names is added to them. Every structure has that same count, which stay whole on the slab but are arranged anew, and its energy is taken against the layer alone, as its own search arranged it, which needn't be the lowest way. What is added can squeeze the spectators into the rest of a small cell, which can cost more than on a wide face at this coverage. Only a metal atom that is added, bare or in a complex, may bond to spectators, and not if one of its ligands is their like. Any other bond to one counts as another species, and so as another step. Whether such a layer would form, or last at a process's temperature, isn't tested here. Each reactant and product is at its lowest found, in a cell of its own with the whole layer. But MoCp(CO)2(NO)* was sought by landing the free molecule, so a lower form may lie behind a barrier. A path may pass through such a form, and the values still count from the given one.", "the_layer_alone_in_rev-vdW-DF2": {"copies_by_their_bonds": {"C to 4 Mo; O to 1 Mo": 5, "C to 3 Mo; O to 2 Mo": 4, "C to 2 Mo; O to 1 Mo": 1, "C to 3 Mo; O to 1 Mo": 1}}, "search": "The learned potential PET-MAD began 64 scans, and refined the lowest. DFT tried 4 of its lowest paths, and a lower one may exist. Moves between sites, of the spectators too, are taken to be faster than the step.", "known_errors": ["Against 15 barriers of small molecules on Ru, Rh, Ir and NiAl, derived from measurements (three are those of functionals that match molecular beams, one of them RPBE), the mean absolute error was 0.41 eV (46% of the mean size) in rev-vdW-DF2, 0.50 (55%) in r²SCAN+rVV10, 0.35 (39%) in optB88-vdW and 0.16 (18%) in RPBE. On average rev-vdW-DF2 put the 7 from the gas 0.56 eV (77%) too low, the 5 splittings on the surface 0.29 eV (31%) too low and the 3 recombinations 0.28 eV (22%) too high. In rev-vdW-DF2, 29 differences between them of over 0.2 eV (0.87 on average) were 58% off, and 86% had the right sign. So rev-vdW-DF2 missed our pass mark (0.2 eV and 25%, with differences under 50% off and 85% right in sign). RPBE met it. Trends between faces are barely tested. No measured case had a halogen, a precursor or a large ligand, or was on Mo or a silicide.", "In all 26 whole reactions that were checked against tabulated enthalpies (of metal halides, carbonyls and RuO₄), all four methods put the way from the gaseous precursor to the film too far uphill, by a mean 1.6 to 1.9 eV a molecule (47% to 57% of the mean size). Their spread doesn't show this error, and how it's shared among the steps is unknown.", "That check is of clean faces. Among spectators only two values were checked, water's binding among O on Ru and CO's barrier to burning among O on Rh (with 0.44 of a layer, against the measured 0.5), and the mean absolute error was 0.18 eV (20% of the mean size) in rev-vdW-DF2, 0.33 (37%) in r²SCAN+rVV10, 0.18 (21%) in optB88-vdW and 0.27 (30%) in RPBE. These are too few for a pass.", "A lower arrangement may exist. A fragment that is no step's reactant has seldom had such a start.", "Of 161 random states and tops on covered faces, a search twice as long from another seed found one lower by over 0.1 eV for 29 (18%), by 1.12 eV at most, and only a higher one for 25. It found one for 1 of the 2 that had none.", "In 14 random cases with no spin in the narrower cells, VASP's r²SCAN+rVV10 gave the saddles' heights over their two ends within 0.008 eV of this program's on average (1.0% of their mean size), and 0.04 eV at worst."], "outcome": "On the lowest proposed path DFT couldn't converge this step's saddle, so the barrier is only an estimate, which may be too high or too low. The top is no stationary point: DFT relaxed it with its reacting coordinates held where PET-MAD's path was highest, and with springs on any other bond within the adsorbate that was about to part. Its distances from the slab were held too, as a first relaxation slid away from that point or was otherwise unsound. ", "entrance": "PET-MAD pressed the molecule through the layer onto the slab and lifted it off in several ways, and DFT relaxed only the highest point of the lowest one or two, with the height of its centre held and springs that keep its bonds from stretching far, which can raise it. A point whose layer then moved by over 0.8 Å is passed over, so the easiest way in may be lower. It lay 3.9 Å from the slab, and at -0.30 eV against the free molecule in rev-vdW-DF2. So no clear barrier over the gas was seen, but the potential may hide one further in. The layer moved by up to 0.3 Å in that relaxation, so a point further in may lie higher.", "in_rev-vdW-DF2": {"apart": {"MoCp(CO)2(NO)*": "Mo to 5 Mo; C to 3 Mo; O to 2 Mo; C to 4 Mo; O to 3 Mo; N to 3 Mo; O to 1 Mo"}, "at_the_top": {"bonds_to_the_slab_Å": {"Mo1–Mo(s)": [2.54, 2.57, 2.76, 2.9, 3.0, 3.01], "C2–Mo(s)": [2.33], "C10–Mo(s)": [2.52], "C12–Mo(s)": [2.09, 2.19, 2.48], "O13–Mo(s)": [2.11, 2.23], "C14–Mo(s)": [2.15, 2.2, 2.23, 2.32], "O15–Mo(s)": [2.2, 2.26, 2.28], "N16–Mo(s)": [2.06, 2.19, 2.2], "O17–Mo(s)": [2.05, 2.55]}, "own_bonds_Å": {"C2–C4": 1.42, "C4–C6": 1.41, "C6–C8": 1.4, "C2–C10": 1.45, "C8–C10": 1.44, "Mo1–C12": 2.1, "C12–O13": 1.34, "Mo1–C14": 2.19, "C14–O15": 1.41, "Mo1–N16": 2.13, "N16–O17": 1.43}, "bader_charge_e": -3.54, "bader_charges_e": {"Mo1": 0.8, "C2": -0.19, "C4": -0.04, "C6": -0.04, "C8": -0.05, "C10": -0.22, "C12": -0.19, "O13": -1.06, "C14": -0.46, "O15": -1.02, "N16": -0.77, "O17": -0.61}, "work_function_eV": {"the_layer_alone": 5.54, "with_it": 5.3}, "wavenumbers_cm-1": "34i 64 106 108 129 153 166 174 216 228 248 270 304 319 347 355 389 403 407 447 465 474 487 524 551 580 675 748 790 795 806 824 830 868 906 990 1023 1054 1072 1110 1111 1243 1300 1326 1404 1436 3091 3112 3123 3127 3137", "to_the_nearest_spectators_Å": ["H11–C(l) 2.23", "H3–C(l) 2.42", "H3–O(l) 2.73"]}}, "notes": ["The clean face's top is no saddle."], "doubts": ["Some of these results are doubtful; see the notes after them."], "notes_on_the_results": {"doubts": ["On PET-MAD 11 of 64 starts of MoCp(CO)2(NO)* on the clean face broke up, so it may split as it lands. Its state is only the lowest that stayed whole."]}, "run_times": ["a search for a fragment's layers with the learned potential PET-MAD (161 atoms): 7,889 s on 16 vCPUs (Intel Xeon).", "anneals by molecular dynamics, and relaxations with a learned potential, and not DFT (121 atoms): 131 s on one shared H100.", "relaxations with a learned potential, and not DFT (121 atoms): 2 s on one shared H100.", "rev-vdW-DF2 relaxation of a slab in our DFT code, 5 runs (121 atoms): 196 to 1,208 s each on 16 vCPUs (AMD EPYC, Intel Xeon).", "rev-vdW-DF2 single point on a slab in our DFT code, with a search for lower electronic states, 4 runs (121 to 138 atoms): 63 to 1,075 s each on 16 vCPUs (AMD EPYC, Intel Xeon).", "a search for a fragment's poses with the learned potential PET-MAD (116 atoms): 891 s on 16 vCPUs (AMD EPYC).", "a search for a step's saddles with the learned potential PET-MAD, 2 runs (116 to 138 atoms): 1,476 to 4,855 s each on 16 vCPUs (AMD EPYC).", "a search for a fragment's poses among spectators with the learned potential PET-MAD (138 atoms): 1,408 s on 16 vCPUs (Intel Xeon).", "rev-vdW-DF2 search for a saddle and its ends in our DFT code, with the learned potential PET-MAD choosing the steps (138 atoms): 11,531 s on 16 vCPUs (Intel Xeon).", "r²SCAN+rVV10 single point on a slab in our DFT code, with a search for lower electronic states, 2 runs (121 to 138 atoms): 292 to 476 s each on 16 vCPUs (AMD EPYC, Intel Xeon).", "optB88-vdW single point on a slab in our DFT code, with a search for lower electronic states, 2 runs (121 to 138 atoms): 92 to 170 s each on 16 vCPUs (AMD EPYC, Intel Xeon).", "RPBE single point on a slab in our DFT code, with a search for lower electronic states, 2 runs (121 to 138 atoms): 60 to 248 s each on 16 vCPUs (AMD EPYC, Intel Xeon).", "rev-vdW-DF2 relaxation of a held top in our DFT code, with the learned potential PET-MAD choosing the steps (138 atoms): 317 s on 16 vCPUs (AMD EPYC).", "rev-vdW-DF2 force constants of an adsorbate by finite differences in our DFT code, 3 runs (138 atoms): 1,462 to 2,827 s each on 16 vCPUs (AMD EPYC, Intel Xeon)."]}